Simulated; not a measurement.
{"formula": "AgZnPO4", "space_group": "P2_1/c", "property": "Raman spectrum", "method": {"name": "harmonic modes at Γ, from force constants, Born charges and Raman tensors by perturbation theory in r²SCAN, with Placzek's formula for a powder's areas at 532 nm and 300 K, off resonance", "program": "The DFT code, with our own scripts for the modes, their symmetries and their areas", "known_error": "In our tests on 40 insulators, half of 110 measured Raman lines were met within 1.4%, and nine in ten within 7%; the line of largest area was the one that is measured strongest in 8 of 10 crystals (whose spectra we took from memory), and no efficiency was set against a measured one."}, "notes": ["Strongest means of largest area. Widths aren't calculated, and a narrow line may stand taller.", "Only a few kinds of bond are examined in naming a mode's motion, so it may also stretch others.", "The remaining notes are on the crystal's structure and ground state.", "r²SCAN puts Cu's and Ag's filled d levels too high, so such a compound's gap is typically 0.8 to 1.5 eV too narrow, and can close."], "caution": "Some of these results are doubtful; see the notes after them.", "values": {"lines_allowed_by_symmetry": 42, "strongest_line_cm-1": 962, "strongest_line_percent_of_area": 32, "strongest_line_efficiency_1e-9_per_cm_per_sr": 67, "total_efficiency_1e-9_per_cm_per_sr": 210, "lines": [{"frequency_cm-1": 37, "symmetry": "Ag", "area_percent_of_strongest": null, "kinetic_energy_and_motion": "Ag 74%"}, {"frequency_cm-1": 55, "symmetry": "Bg", "area_percent_of_strongest": 8, "kinetic_energy_and_motion": "Ag 89%"}, {"frequency_cm-1": 68, "symmetry": "Bg", "area_percent_of_strongest": 2, "kinetic_energy_and_motion": "Ag 75%, O 15%"}, {"frequency_cm-1": 70, "symmetry": "Ag", "area_percent_of_strongest": 18, "kinetic_energy_and_motion": "Ag 61%, O 26%"}, {"frequency_cm-1": 74, "symmetry": "Ag", "area_percent_of_strongest": 19, "kinetic_energy_and_motion": "Ag 59%, Zn 24%, O 17%"}, {"frequency_cm-1": 74, "symmetry": "Bg", "area_percent_of_strongest": 5, "kinetic_energy_and_motion": "O 52%, Ag 36%"}, {"frequency_cm-1": 88, "symmetry": "Ag", "area_percent_of_strongest": 13, "kinetic_energy_and_motion": "O 41%, Zn 29%, Ag 18%"}, {"frequency_cm-1": 93, "symmetry": "Ag", "area_percent_of_strongest": 23, "kinetic_energy_and_motion": "O 62%, Zn 21%"}, {"frequency_cm-1": 100, "symmetry": "Bg", "area_percent_of_strongest": 3, "kinetic_energy_and_motion": "O 52%, Zn 33%"}, {"frequency_cm-1": 107, "symmetry": "Ag", "area_percent_of_strongest": 10, "kinetic_energy_and_motion": "Ag 46%, Zn 29%, O 23%"}, {"frequency_cm-1": 109, "symmetry": "Bg", "area_percent_of_strongest": 5, "kinetic_energy_and_motion": "Ag 59%, O 19%, Zn 17%"}, {"frequency_cm-1": 128, "symmetry": "Bg", "area_percent_of_strongest": "<1", "kinetic_energy_and_motion": "O 60%, Zn 23%"}, {"frequency_cm-1": 138, "symmetry": "Ag", "area_percent_of_strongest": 3, "kinetic_energy_and_motion": "O 63%, P 17%, Zn 17%"}, {"frequency_cm-1": 152, "symmetry": "Bg", "area_percent_of_strongest": 2, "kinetic_energy_and_motion": "Zn 45%, O 37%"}, {"frequency_cm-1": 163, "symmetry": "Ag", "area_percent_of_strongest": 9, "kinetic_energy_and_motion": "Zn 53%, O 37%"}, {"frequency_cm-1": 179, "symmetry": "Bg", "area_percent_of_strongest": 3, "kinetic_energy_and_motion": "Zn 54%, O 29%"}, {"frequency_cm-1": 180, "symmetry": "Ag", "area_percent_of_strongest": 1, "kinetic_energy_and_motion": "O 43%, Zn 27%, Ag 24%"}, {"frequency_cm-1": 213, "symmetry": "Bg", "area_percent_of_strongest": 1, "kinetic_energy_and_motion": "Zn 51%, O 37%"}, {"frequency_cm-1": 260, "symmetry": "Ag", "area_percent_of_strongest": 2, "kinetic_energy_and_motion": "O 44%, Zn 36%, P 19%"}, {"frequency_cm-1": 275, "symmetry": "Bg", "area_percent_of_strongest": 2, "kinetic_energy_and_motion": "O 49%, Zn 26%, P 23%"}, {"frequency_cm-1": 334, "symmetry": "Bg", "area_percent_of_strongest": "<1", "kinetic_energy_and_motion": "O 72%, P 23%"}, {"frequency_cm-1": 337, "symmetry": "Ag", "area_percent_of_strongest": 16, "kinetic_energy_and_motion": "O 63%, Zn 19%, P 18%"}, {"frequency_cm-1": 358, "symmetry": "Ag", "area_percent_of_strongest": 1, "kinetic_energy_and_motion": "O 98%; bends PO₄ groups"}, {"frequency_cm-1": 360, "symmetry": "Bg", "area_percent_of_strongest": "<1", "kinetic_energy_and_motion": "O 97%; bends PO₄ groups"}, {"frequency_cm-1": 391, "symmetry": "Ag", "area_percent_of_strongest": 6, "kinetic_energy_and_motion": "O 78%, Zn 17%; turns PO₄ groups"}, {"frequency_cm-1": 398, "symmetry": "Bg", "area_percent_of_strongest": 2, "kinetic_energy_and_motion": "O 70%, Zn 18%; stretches Zn–O"}, {"frequency_cm-1": 508, "symmetry": "Bg", "area_percent_of_strongest": "<1", "kinetic_energy_and_motion": "O 87%; bends PO₄ groups"}, {"frequency_cm-1": 510, "symmetry": "Ag", "area_percent_of_strongest": 6, "kinetic_energy_and_motion": "O 80%, P 19%; bends PO₄ groups"}, {"frequency_cm-1": 536, "symmetry": "Bg", "area_percent_of_strongest": 2, "kinetic_energy_and_motion": "O 80%, P 17%; bends PO₄ groups"}, {"frequency_cm-1": 536, "symmetry": "Ag", "area_percent_of_strongest": 5, "kinetic_energy_and_motion": "O 83%; bends PO₄ groups"}, {"frequency_cm-1": 580, "symmetry": "Ag", "area_percent_of_strongest": 2, "kinetic_energy_and_motion": "O 74%, P 24%; bends PO₄ groups"}, {"frequency_cm-1": 583, "symmetry": "Bg", "area_percent_of_strongest": "<1", "kinetic_energy_and_motion": "O 77%, P 20%; bends PO₄ groups"}, {"frequency_cm-1": 638, "symmetry": "Ag", "area_percent_of_strongest": 3, "kinetic_energy_and_motion": "O 79%, P 19%; bends PO₄ groups"}, {"frequency_cm-1": 653, "symmetry": "Bg", "area_percent_of_strongest": "<1", "kinetic_energy_and_motion": "O 82%, P 15%; bends PO₄ groups"}, {"frequency_cm-1": 959, "symmetry": "Bg", "area_percent_of_strongest": "<1", "kinetic_energy_and_motion": "O 99%; stretches P–O symmetrically"}, {"frequency_cm-1": 962, "symmetry": "Ag", "area_percent_of_strongest": 100, "kinetic_energy_and_motion": "O 96%; stretches P–O"}, {"frequency_cm-1": 988, "symmetry": "Ag", "area_percent_of_strongest": 9, "kinetic_energy_and_motion": "O 63%, P 37%; stretches P–O antisymmetrically"}, {"frequency_cm-1": 1012, "symmetry": "Ag", "area_percent_of_strongest": 10, "kinetic_energy_and_motion": "O 60%, P 40%; stretches P–O antisymmetrically"}, {"frequency_cm-1": 1012, "symmetry": "Bg", "area_percent_of_strongest": "<1", "kinetic_energy_and_motion": "O 59%, P 41%; stretches P–O antisymmetrically"}, {"frequency_cm-1": 1024, "symmetry": "Bg", "area_percent_of_strongest": "<1", "kinetic_energy_and_motion": "O 61%, P 39%; stretches P–O antisymmetrically"}, {"frequency_cm-1": 1035, "symmetry": "Ag", "area_percent_of_strongest": 9, "kinetic_energy_and_motion": "O 60%, P 40%; stretches P–O antisymmetrically"}, {"frequency_cm-1": 1083, "symmetry": "Bg", "area_percent_of_strongest": 9, "kinetic_energy_and_motion": "O 59%, P 41%; stretches P–O antisymmetrically"}], "optical_modes_by_where_symmetry_allows_them": {"Raman": "21Ag + 21Bg", "infrared": "20Au + 19Bu"}, "mean_electronic_permittivity": 2.95}, "structure": {"cell": {"a": 5.119, "b": 10.447, "c": 8.871, "beta": 124.08}, "sites": [["Ag", "4e", 0.1705, 0.1058, 0.4843], ["Zn", "4e", 0.3429, 0.6579, 0.5262], ["P", "4e", 0.3853, 0.1059, 0.2066], ["O", "4e", 0.0709, 0.1221, 0.1905], ["O", "4e", 0.3509, 0.671, 0.1155], ["O", "4e", 0.351, 0.1645, 0.0377], ["O", "4e", 0.4771, 0.5371, 0.7237]], "relaxed_in": "r²SCAN", "starting_structure": "a measured one from the Crystallography Open Database"}, "ground_state": {"method": "r²SCAN", "program": "dft", "energy_above_hull_meV_per_atom": 0, "magnetic_order": "none"}, "notes_on_the_results": {"notes": ["Its lines under 50 cm⁻¹ aren't counted among the strongest, in the shares or in the efficiencies. They lie close to the laser's own line, and their areas go nearly as the inverse square of an unsure frequency. As calculated, and in percent of the strongest line above 50 cm⁻¹, the area is 25 at 37 cm⁻¹.", "In the vibration at 962 cm⁻¹, with the largest move of an atom taken as 0.1 Å, the first-order changes of length include +0.04 to +0.12 Å for P–O (1.53 to 1.55 Å long), −0.07 to −0.04 Å for Zn–O (1.94 to 1.95 Å long) and −0.03 to −0.02 Å for Ag–O (2.29 to 2.52 Å long, and changing most at 2.29).", "For the three strongest lines above 50 cm⁻¹, the sites with at least 15% of the kinetic energy are: O4 (42%) and O1 (29%) in the Ag line at 962 cm⁻¹; O4 (29%), Zn (21%) and O3 (16%) in the Ag line at 93 cm⁻¹; Ag (59%) and Zn (24%) in the Ag line at 74 cm⁻¹. An element's sites are numbered in the structure's order.", "With a least direct gap of only 2.33 eV in r²SCAN, the Raman strengths are rough, and in our test a gap of 1.2 eV gave ZnO the wrong strongest line. They grow fast as a gap narrows, so any error in the gap shows in them, and a laser of 2.33 eV that is near the real gap, or above it, gives other strengths, by resonance.", "A separate calculation of its harmonic spectrum, by frozen waves, found no imaginary mode at its own wavevectors.", "The remaining notes are on the crystal's structure and ground state.", "An estimate puts this formula's other structure higher. It rests on a stored DFT result in the DFT code's r²SCAN+rVV10, shifted by a fit to the scale of the DFT code's r²SCAN. Only the shift depends on a structure that a learned potential relaxed."]}, "run_times": {"this_property": ["r²SCAN DFPT Γ-point phonons, permittivity and Born charges with their ground state (28 atoms, 54 k-points, further k-points of its own for the field's response): 3.5 min on 16 vCPUs (AMD EPYC).", "r²SCAN DFPT Raman tensors and χ⁽²⁾ with their ground state (28 atoms, 45 k-points, further k-points of its own for the field's response): 5.9 min on 16 vCPUs (Intel Xeon).", "Together these used 2.5 vCPU-hours."]}}